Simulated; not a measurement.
{"formula": "Co3Se2S2", "space_group": "C2/m", "property": "band gap", "method": {"name": "HSE06, without phonons or spin–orbit coupling", "program": "dft", "known_error": "In our tests on 44 magnetic insulators of 3d metals, HSE06 missed the measured gap, mostly an edge of absorption, by 0.7 eV on average, and was usually too wide."}, "notes": ["Whether the gap is direct is judged in the zone of the magnetic cell, which is twice as large as the crystal's primitive cell and folds its bands.", "HSE06 can open a false gap in a magnetic chalcogenide, pnictide or intermetallic compound of V, Cr, Fe, Co or Ni that is really a metal, or make a real gap far too wide: in one of our tests three times the measured one.", "The remaining notes are on the crystal's structure and ground state.", "r²SCAN can give a metal moments that are too large, or that the real one lacks, and can choose the wrong order."], "caution": "The crystal's structure or ground state is in some doubt; see the notes after the results.", "values": {"band_gap_eV": 0.65, "gap_type": "indirect", "least_direct_gap_eV": 1.02}, "structure": {"cell": {"a": 11.864, "b": 3.479, "c": 5.986, "beta": 115.72}, "sites": [["Co", "2a", 0, 0, 0], ["Co", "4i", 0.2579, 0, 0.2373], ["Se", "4i", 0.365, 0, 0.689], ["S", "4i", 0.1409, 0, 0.8278]], "relaxed_in": "r²SCAN", "starting_structure": "a calculated one from the Alexandria database"}, "ground_state": {"method": "r²SCAN", "program": "dft", "energy_above_hull_meV_per_atom": 52, "band_gap_eV": 0.0, "magnetic_order": "antiferromagnetic"}, "notes_on_the_results": {"notes": ["The structure was relaxed as a metal's, since r²SCAN leaves it no gap.", "The remaining notes are on the crystal's structure and ground state.", "The ground state's bands, in r²SCAN, touch or overlap only slightly, and that functional can close a real gap."]}, "run_times": {"this_property": ["HSE06 single point with band energies, 2 runs (14 atoms, 80 k-points, bands at 7 k-points, spin-polarised): 80 to 87 s each on 16 vCPUs (AMD EPYC).", "PBEsol+U single point, 6 runs (14 atoms, 3×3×3 k-mesh, spin-polarised): 11 to 18 s each on 4 vCPUs (AMD EPYC), summing to 86 s.", "PBEsol+U search for the lowest filling of the orbitals (14 atoms, 3×3×3 k-mesh, spin-polarised, light settings): 48 s on 4 vCPUs (AMD EPYC).", "Together these used 53 vCPU-minutes."]}}